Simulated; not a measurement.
{"subject": "Segregation of Ti in place of Sc to the coincidence interface of Al3Sc(111) with N-terminated wurtzite AlN(000-1)", "series": ["Guests in place of Sc at the coincidence interface of Al3Sc(111) with N-terminated wurtzite AlN(000-1), in which the guest changes", "Ti in place of Sc at the interfaces of Al3Sc (L12), in which the other material or the faces that meet changes"], "method": "Plane-wave PAW r²SCAN, at a cutoff of 510 eV, with no spin–orbit coupling, zero-point energy or entropy. The periodic cell has 212 sites and one guest for every 1.16 nm² of the interface, 11.6 Å from its images. Its size is fixed, and its second interface, whose atoms are held, is 16.5 Å away across the Al3Sc. The learned potential PET-MAD proposed forms at the interface from 38 starts. r²SCAN relaxed 7 of those forms, mostly the likeliest to be lowest. The perfect crystal, in a cell of 108 sites, was searched likewise. Throughout, the perfect crystal included, the guest replaces one Sc atom. It may prefer another sort of site, which isn't compared here. A guest beside a vacancy wasn't tried, and a large one may lie lower there. Nor was it tried on the sites of the AlN or inside that, where it may lie lower. Relaxations ran to 0.015 eV/Å, looser than the program's default, on 4 k-points with a Gaussian smearing of 0.25 eV. Each energy is a single point on 20 k-points, at a smearing of 0.15 eV, with a search for lower electronic states, extrapolated to no smearing. In those the program solves a few k-points and interpolates to the rest, which isn't its default, and the search's trials take a coarser mesh. The other cells' meshes are about as dense. The other methods are such single points on r²SCAN's lowest structures, scaled to their own volume of Al3Sc: PBEsol (480 eV, lengths × 0.9961) and RPBE (480 eV, lengths × 1.0128). Neighbours are an element's atoms up to 1.25 times as far as its nearest. A segregation energy is a form's energy less that of the guest's lowest form in the perfect crystal, so a negative one means that the interface binds it. Whether the guest would dissolve or precipitate isn't tested.", "known_errors": "In our tests on 6 cases at interfaces, twice the area moved the lowest segregation energy by 0.04 eV on average (8% of the mean size, and at most 0.11 eV), and the change in the work of separation by 0.07 eV on average (8% of the mean size, and at most 0.18 eV). Harder searches on other potentials found a form over 0.05 eV lower, in the bulk or at the interface, in none of 20 random cases, and on the faces in 4 of 20. None of those tests had a compound wire or SiO2. ", "lab_check": "Too few measurements could be compared to pass or fail our segregation energies at interfaces. Against the only one, a loosely measured enthalpy at Al's interface with Al₂O₃, r²SCAN bound the guest too weakly, by 57% of the measured size.", "clean_interface": {"method": "r²SCAN", "surface_cells_of_wire_and_partner": [4, 13], "angle_between_their_shortest_lattice_vectors_deg": 13.9, "wire_strain_percent": 0, "partner_principal_strains_percent": [3.2, 3.2], "wire_thickness_A": 16.5, "partner_thickness_A": 10.2, "wire_atoms_in_a_full_layer": 16, "wire_atoms_added_at_the_interface": 12, "wires_outer_layers": [{"atoms": 13, "spacing_from_the_partners_first_layer_A": 1.99}], "pairs_across_the_interface": {"Al-Al": {"shortest_A": 2.93}, "Al-N": {"shortest_A": 1.93, "within_2.3_A": {"pairs_per_nm2": 7.8, "mean_A": 1.95}}, "Sc-Al": {"shortest_A": 3.04, "within_3.49_A": {"pairs_per_nm2": 10.4, "mean_A": 3.22}}, "Sc-N": {"shortest_A": 2.09, "within_2.89_A": {"pairs_per_nm2": 3.5, "mean_A": 2.11}}}, "work_of_separation_J_m2": 3.52, "parted_face": "The faces keep the interface's own arrangement or number of atoms, so they aren't both perfect.", "work_of_adhesion_against_a_perfect_face_J_m2": 3.15, "work_of_parting_one_layer_within_the_wire_J_m2": 1.97, "found_by": "learned potentials' searches over translations and the number of the wire's formula units, with the lowest forms relaxed in r²SCAN. The orientation and termination were chosen, and the interface was kept sharp.", "antisites": "Unlike atoms of the wire have changed places beside the clean interface, so some may lie on the other element's sites. Sites here are named by their atoms in the clean cell. So a guest or vacancy in such an atom's place is really on the other sublattice, and its binding includes that antisite's removal, while the other element in its place restores the crystal's order."}, "in_the_perfect_crystal": [{"form": "in place of Sc", "r²SCAN": {"site_without_the_guest": {"neighbours": "12 Al at a mean 2.89 Å", "Voronoi_volume_A3": 17.1}, "guest_to_neighbours_A": {"Al": [2.85, 2.85, 2.85, 2.85, 2.85, 2.85, 2.85, 2.85, 2.85, 2.85, 2.85, 2.85]}, "guest_Voronoi_volume_A3": 16.4, "largest_move_of_the_host_A": 0.04, "guest_Bader_charge_e": 0.95, "guest_Hirshfeld_moment_muB": 0.0}, "PBEsol": {"guest_Hirshfeld_moment_muB": 0.0}, "RPBE": {"guest_Hirshfeld_moment_muB": 0.0}}], "at_the_interface": [{"form": "in place of Sc, 3.2 Å from the plane (the tightest site)", "such_places_per_nm2": 0.86, "r²SCAN": {"site_without_the_guest": {"neighbours": "12 Al at a mean 2.98 Å and 5 Sc at a mean 4.08 Å", "Voronoi_volume_A3": 18.6}, "guest_to_neighbours_A": {"Al": [2.78, 2.8, 2.84, 2.85, 2.87, 2.88, 2.88, 2.91, 2.93, 2.93, 3.06], "Sc": [3.71, 4.01, 4.09, 4.21, 4.42]}, "guest_Voronoi_volume_A3": 17.7, "largest_move_of_the_host_A": 0.08, "guest_Bader_charge_e": 0.97, "guest_Hirshfeld_moment_muB": 0.0, "segregation_energy_eV": 0.06}, "PBEsol": {"guest_Hirshfeld_moment_muB": 0.0}, "RPBE": {"guest_Hirshfeld_moment_muB": 0.0}}, {"form": "in place of Sc, 3.2 Å from the plane", "such_places_per_nm2": 0.86, "r²SCAN": {"site_without_the_guest": {"neighbours": "11 Al at a mean 2.93 Å and 5 Sc at a mean 4.09 Å", "Voronoi_volume_A3": 18.6}, "guest_to_neighbours_A": {"Al": [2.79, 2.8, 2.84, 2.84, 2.86, 2.87, 2.88, 2.91, 2.93, 2.93, 3.07], "Sc": [3.7, 4.01, 4.09, 4.2, 4.44]}, "guest_Voronoi_volume_A3": 17.7, "largest_move_of_the_host_A": 0.08, "guest_Bader_charge_e": 0.97, "guest_Hirshfeld_moment_muB": 0.0, "segregation_energy_eV": 0.07}}, {"form": "in place of Sc, 3.2 Å from the plane", "such_places_per_nm2": 0.86, "r²SCAN": {"site_without_the_guest": {"neighbours": "12 Al at a mean 2.99 Å and 5 Sc at a mean 4.09 Å", "Voronoi_volume_A3": 18.6}, "guest_to_neighbours_A": {"Al": [2.79, 2.8, 2.84, 2.84, 2.87, 2.88, 2.89, 2.9, 2.93, 2.93, 3.06], "Sc": [3.69, 4.01, 4.09, 4.2, 4.45]}, "guest_Voronoi_volume_A3": 17.7, "largest_move_of_the_host_A": 0.08, "guest_Bader_charge_e": 0.97, "guest_Hirshfeld_moment_muB": 0.0, "segregation_energy_eV": 0.07}}, {"form": "in place of Sc, 1.0 Å from the plane", "such_places_per_nm2": 0.86, "r²SCAN": {"site_without_the_guest": {"neighbours": "1 N at a mean 2.09 Å and 10 Al at a mean 3.07 Å", "Voronoi_volume_A3": 19.0}, "guest_to_neighbours_A": {"N": [2.02], "Al": [2.65, 2.77, 2.82, 2.82, 2.83, 2.98, 3.02, 3.08]}, "guest_Voronoi_volume_A3": 17.2, "largest_move_of_the_host_A": 0.48, "guest_Bader_charge_e": 0.93, "guest_Hirshfeld_moment_muB": 0.53, "segregation_energy_eV": 0.18}}, {"form": "in place of Sc, 1.0 Å from the plane", "such_places_per_nm2": 0.86, "r²SCAN": {"site_without_the_guest": {"neighbours": "1 N at a mean 2.09 Å and 10 Al at a mean 3.07 Å", "Voronoi_volume_A3": 19.0}, "guest_to_neighbours_A": {"N": [2.02], "Al": [2.65, 2.77, 2.82, 2.83, 2.86, 2.98, 3.02, 3.07]}, "guest_Voronoi_volume_A3": 17.3, "largest_move_of_the_host_A": 0.44, "guest_Bader_charge_e": 0.93, "guest_Hirshfeld_moment_muB": 0.57, "segregation_energy_eV": 0.22}}, {"form": "in place of Sc, 1.0 Å from the plane", "such_places_per_nm2": 0.86, "r²SCAN": {"site_without_the_guest": {"neighbours": "1 N at a mean 2.10 Å and 10 Al at a mean 3.07 Å", "Voronoi_volume_A3": 19.0}, "guest_to_neighbours_A": {"N": [2.03], "Al": [2.65, 2.78, 2.82, 2.83, 2.86, 2.99, 3.02, 3.08]}, "guest_Voronoi_volume_A3": 17.3, "largest_move_of_the_host_A": 0.47, "guest_Bader_charge_e": 0.93, "guest_Hirshfeld_moment_muB": 0.58, "segregation_energy_eV": 0.23}}, {"form": "off its site, 3.6 Å from the plane, with one Sc site (the roomiest) left empty 2.2 Å away", "such_places_per_nm2": 0.86, "r²SCAN": {"site_without_the_guest": {"neighbours": "1 N at a mean 2.19 Å", "Voronoi_volume_A3": 22.9}, "guest_off_that_site_A": 2.2, "guest_to_neighbours_A": {"Al": [2.73, 2.73, 2.73, 2.76, 2.76, 2.77, 2.82, 2.82, 2.82]}, "guest_Voronoi_volume_A3": 21.0, "largest_move_of_the_host_A": 0.3, "guest_Bader_charge_e": 0.92, "guest_Hirshfeld_moment_muB": 0.0, "segregation_energy_eV": 0.72}}], "lowest_form": {"segregation_energy_eV": {"r²SCAN": 0.06, "PBEsol": 0.03, "RPBE": 0.05}, "agreement": "In r²SCAN the guest prefers the bulk. In PBEsol and RPBE the value is within 0.05 eV of zero. They span 0.03 eV, or 50% of the largest."}, "cohesion": {"method": "The cell is parted between its two materials by 13 Å of vacuum, with a dipole correction, and relaxed. The change in the work of separation is the guest's energy on the faces less that in its lowest form at the interface (Rice and Wang's measure), so a positive one strengthens it and a negative one embrittles it. This is ideal brittle parting, with no plasticity, and it matters only as far as the guest gathers there. r²SCAN relaxed 5 of the potential's forms on the faces. The two materials stay joined at the cell's second interface.", "lab_check": "This sort missed its lab check, of the sign of a guest's effect on adhesion. With the guest in the lowest form that counted on either face, r²SCAN (in some cases r²SCAN+rVV10) had the right sign in 12 of 13 cases where it lowers a measured adhesion, and in 6 of 11 where it raises one (3 of 11 before we found values on oxides' faces unsound, and stopped counting them). With the guest kept on the wire's face those were 9 of 13 and 9 of 11. Most of the measurements are loose, and a bare face can be far more reactive than a real one.", "doubts": ["Some of these results are doubtful; see the notes after them."], "with_the_guest_on_the_face_of_the_wire": {"form": "in place of Sc, 2.7 Å beneath the outermost plane of the face of Al3Sc", "r²SCAN": {"site_without_the_guest": {"neighbours": "12 Al at a mean 2.90 Å", "Voronoi_volume_A3": 17.3}, "guest_to_neighbours_A": {"Al": [2.74, 2.75, 2.76, 2.82, 2.84, 2.84, 2.84, 2.85, 2.85, 2.86, 2.99, 3.06]}, "guest_Voronoi_volume_A3": 16.3, "largest_move_of_the_host_A": 0.32, "guest_Bader_charge_e": 0.9, "guest_Hirshfeld_moment_muB": 0.0, "change_in_work_function_eV": 0.0, "segregation_energy_eV": -0.22}, "PBEsol": {"guest_Hirshfeld_moment_muB": 0.0}, "RPBE": {"guest_Hirshfeld_moment_muB": 0.0}, "change_in_work_of_separation_eV_per_guest": {"r²SCAN": -0.28, "PBEsol": -0.18, "RPBE": -0.23}, "at_this_coverage": {"r²SCAN": {"J_m2": -0.04, "percent_of_the_clean_work": -1.1}}, "agreement": "The methods agree on the sign. In r²SCAN, PBEsol and RPBE it lowers the work of this parting, which may not be the easiest. They span 0.10 eV, or 36% of the largest."}, "with_the_guest_on_the_face_of_the_other_material": "No form there counted, so there's no value, though that parting may be the easier one.", "notes_on_the_results": {"doubts": ["In r²SCAN, PBEsol and RPBE, on the faces, the cell without the guest is magnetic, and the guest can change its moments.", "The clean Al3Sc parts more easily within itself, so this isn't where the joint would break, and its own atoms may also gain by staying on the other face.", "So its faces are metastable, and the value of a guest that disturbs them is unsure by up to about 0.4 eV."]}}, "structure": {"about": "The lowest form at the interface, relaxed in r²SCAN, in Å, from the guest outwards. The interface is normal to z.", "cell": [[11.558, 0.0, 0.0], [-5.779, 10.01, 0.0], [0.436, -1.821, 26.687]], "atoms": "Ti 0.00 0.00 0.00; Al -1.34 2.44 0.08; Al 1.51 -2.36 -0.01; Al -1.36 -0.84 -2.34; Al 0.10 1.65 -2.32; Al -0.13 -1.66 2.33; Al 0.45 1.61 2.34; Al -1.40 -2.52 -0.01; Al 1.53 2.47 0.06; Al -2.92 -0.16 -0.05; Al 1.53 -0.79 -2.37; Al 3.06 0.12 -0.15; Al -2.61 1.04 2.29; Sc 2.74 -1.09 2.25; Sc -2.75 1.65 -2.41; Sc 0.10 -3.33 -2.36; Sc 2.99 1.73 -2.40; Sc -3.14 -2.17 2.23; N 0.53 1.51 4.28; N -0.35 -1.52 4.30; Al 3.42 2.13 2.28; Al -1.49 3.86 2.36; Al -4.20 2.33 -0.17; Al 1.63 -3.92 2.35; Al -0.79 0.25 4.82; Al 4.36 -2.23 -0.04; Al -1.35 4.17 -2.34; Al -2.82 -3.33 -2.39; Al -4.28 -0.82 -2.40; Al 0.10 4.99 0.07; N -2.55 0.79 4.23; Al -1.33 0.83 -4.76; Al 2.98 -3.28 -2.36; Al 0.10 -1.66 -4.75; Al 1.54 4.18 -2.34; Al 1.54 0.83 -4.75; Al -1.18 -4.35 2.35; Al 4.45 -0.77 -2.40; Al 1.38 4.41 2.35; N 2.78 -0.80 4.32; Al 2.31 1.00 4.79; Al 1.42 -2.07 4.82; Sc -2.78 -1.66 -4.77; Sc 0.10 3.34 -4.71; Sc 3.04 -4.91 0.03; Al -1.67 -2.82 4.82; Al 0.10 3.32 4.79; Sc 2.98 -1.66 -4.77; N -3.44 -2.30 4.29; Sc -5.66 0.00 1.91; N -1.68 3.86 4.28; N 3.63 2.30 4.22; N 1.88 -3.85 4.30; Al -3.91 -0.49 4.74; Al -3.03 2.59 4.78; Al -5.66 1.63 -2.41; Al -4.21 4.16 -2.40; N -1.24 -4.62 4.29; Al -4.23 0.84 -4.77; Sc -5.06 3.29 2.23; N 1.45 4.60 4.28; Al -2.80 3.35 -4.76; Al -1.35 -4.16 -4.75; Al 1.54 -4.16 -4.75; Al 5.21 -3.22 2.25; Al 2.99 3.36 -4.76; Al 4.43 0.85 -4.77; Al 4.59 -1.29 4.74; N -0.79 0.26 6.74; N -5.68 -0.01 4.09; Al 0.54 -5.12 4.82; Al 3.23 4.10 4.78; Sc 5.83 -3.35 -2.39; Sc 0.11 0.00 -7.13; N -4.81 3.09 4.29; N 1.43 -2.06 6.71; N 2.32 1.03 6.72; N 5.00 -3.11 4.19; Al -6.88 2.42 -0.03; Al -0.35 -1.56 7.24; Al 3.65 -4.36 4.77; Al 0.55 1.54 7.27; N -1.68 -2.83 6.71; Al -5.60 4.98 -0.02; N 0.11 3.32 6.73; Al 7.16 -2.43 -0.15; Al -1.34 2.51 -7.11; Al -2.79 0.00 -7.14; Al -1.34 -2.49 -7.13; Al 1.55 2.52 -7.11; Al -2.59 0.78 7.22; Al 4.42 -4.17 -4.75; Al 1.54 -2.50 -7.13; Al 2.99 0.01 -7.13; N -3.91 -0.50 6.66; Al 5.88 -1.67 -4.77; Al 2.79 -0.79 7.19; N -3.01 2.57 6.68; Al -6.14 1.77 4.73; Sc -5.68 3.35 -4.78; N 4.58 -1.29 6.66; Al -3.46 -2.30 7.21; Al -1.69 3.87 7.21; Al 1.89 -3.86 7.24; Al 3.68 2.31 7.22; N 0.54 -5.13 6.72; N 3.23 4.09 6.69; Al -7.09 4.16 -2.37; Al -4.24 2.50 -7.14; Al -1.24 -4.62 7.24; Al 0.09 5.01 -7.11; Al 4.43 -2.50 -7.14; N 3.66 -4.35 6.68; Al 4.44 2.52 -7.14; Al 6.79 -3.60 4.77; Sc -2.80 5.01 -7.14; Al -4.80 3.07 7.21; Al -5.68 0.00 7.23; N -6.13 1.77 6.65; Sc 2.99 5.02 -7.14; Sc 5.88 0.01 -7.14; N -0.37 -1.57 9.13; Al 5.00 -3.09 7.23; N 0.55 1.54 9.27; N -2.60 0.78 9.12; N 2.79 -0.80 9.10; Al 0.12 1.67 -9.48; Al -1.32 -0.83 -9.52; Al -0.87 0.19 9.62; Al 7.33 -4.16 -4.75; Al 1.56 -0.82 -9.54; Sc -8.52 4.93 0.03; Al 2.43 0.99 9.62; Al 1.42 -2.06 9.67; Sc -2.78 1.64 -9.48; N -3.46 -2.30 9.13; Sc 0.10 -3.33 -9.48; N -1.69 3.89 9.12; Sc 3.01 1.70 -9.48; N 1.88 -3.85 9.14; N 3.70 2.30 9.12; N 6.77 -3.60 6.68; Al 0.08 3.44 9.62; Al -1.70 -2.85 9.70; N -1.24 -4.63 9.14; Al -5.68 5.02 -7.13; Al -1.36 4.16 -9.48; Al -3.91 -0.51 9.68; Al -3.01 2.59 9.67; Al -4.25 -0.83 -9.52; Al -2.80 -3.32 -9.54; Al 1.54 4.20 -9.48; Al 7.32 -2.49 -7.13; Al 2.97 -3.35 -9.52; Al 4.44 -0.82 -9.52; N -4.79 3.07 9.12; N -5.68 0.00 9.13; Al 4.56 -1.29 9.68; N 5.00 -3.08 9.14; Al 0.55 -5.14 9.67; Al -5.68 1.67 -9.52; Al -4.24 4.16 -9.54; Al 3.64 -4.34 9.71; Al 7.23 -5.38 7.21; N -0.82 0.25 11.52; Al 0.55 1.54 11.46; Al -6.09 1.79 9.71; Sc 5.84 -3.32 -9.48; N 2.36 1.00 11.53; N 1.39 -2.04 11.57; Al -1.30 0.85 -11.87; N 0.11 3.37 11.53; Al 1.59 0.87 -11.90; Al 0.15 -1.67 -11.93; N -1.70 -2.86 11.64; N -2.98 2.61 11.57; N -3.89 -0.51 11.58; Sc 0.10 3.34 -11.78; Sc -2.77 -1.62 -11.86; Al -0.37 -1.54 12.19; Al 6.78 -3.58 9.68; Sc 3.02 -1.71 -11.87; Al -2.57 0.81 12.18; N 4.54 -1.28 11.58; Al 2.74 -0.79 12.18; Al -7.14 4.20 -9.52; Al -2.80 3.29 -11.89; N 0.55 -5.14 11.57; Al 2.95 3.38 -11.86; Al -1.36 -4.11 -11.93; Al -4.22 0.84 -11.96; Al 4.43 0.85 -11.97; N 7.24 -5.37 9.11; Al -3.47 -2.30 12.17; Al 1.81 -3.83 12.18; Al -1.66 3.88 12.20; N 3.63 -4.32 11.65; Al 3.68 2.28 12.20; Al -1.21 -4.68 12.18; N -6.07 1.79 11.64; Al -1.36 5.80 -11.86; Al -8.33 4.09 9.68; Al 5.87 -1.67 -11.96; Al -5.67 -0.03 12.18; Al -4.74 3.12 12.19; Al 5.01 -3.07 12.18; Sc -5.74 3.35 -11.87; N 6.78 -3.60 11.58; Al -4.27 5.81 -11.93; Al 7.28 -4.14 -11.89; N -8.33 4.06 11.58; Al 7.25 -5.41 12.18"}, "run_times": ["relaxations with the learned potential PET-MAD, which propose the guest's sites, 3 runs (108 to 212 atoms): 79 to 501 s each on 16 vCPUs (AMD EPYC, Intel Xeon).", "r²SCAN relaxation, 13 runs (108 to 212 atoms): 79 to 810 s each on 8 vCPUs (AMD EPYC, Intel Xeon).", "r²SCAN single point, with a search for lower electronic states, in the DFT code, 2 runs (108 atoms): 355 to 391 s each on 8 vCPUs (AMD EPYC).", "PBEsol stresses of the perfect crystal, for its lattice, in the DFT code (4 atoms): 5 s on 16 vCPUs (AMD EPYC).", "PBEsol single point, with a search for lower electronic states, in the DFT code, 2 runs (108 atoms): 108 to 137 s each on 8 vCPUs (AMD EPYC).", "RPBE stresses of the perfect crystal, for its lattice, in the DFT code (4 atoms): 5 s on 16 vCPUs (AMD EPYC).", "RPBE single point, with a search for lower electronic states, in the DFT code, 2 runs (108 atoms): 166 to 521 s each on 8 vCPUs (AMD EPYC, Intel Xeon).", "r²SCAN single point, with a search for lower electronic states, in the DFT code, 8 runs (212 atoms): 36 to 152 s each on one H100.", "r²SCAN single point, with a search for lower electronic states, in the DFT code, 4 runs (212 atoms): 633 to 1,916 s each on 16 vCPUs (AMD EPYC, Intel Xeon).", "r²SCAN single point, with a search for lower electronic states, in the DFT code, in which at least one calculation stopped for want of memory, 3 runs (212 atoms): 689 to 1,170 s each on 16 vCPUs (AMD EPYC, Intel Xeon 6975P-C).", "PBEsol single point, with a search for lower electronic states, in the DFT code (212 atoms): 1,106 s on 16 vCPUs (Intel Xeon).", "PBEsol single point, with a search for lower electronic states, in the DFT code, 5 runs (212 atoms): 25 to 110 s each on one H100.", "RPBE single point, with a search for lower electronic states, in the DFT code (212 atoms): 1,059 s on 16 vCPUs (Intel Xeon).", "RPBE single point, with a search for lower electronic states, in the DFT code, 5 runs (212 atoms): 24 to 106 s each on one H100.", "r²SCAN relaxation, 10 runs (212 atoms): 30 to 41 s each on one H100."]}